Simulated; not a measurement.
{"formula": "CaZnGe", "space_group": "P4/nmm", "property": "band gap", "method": {"name": "HSE06, without phonons or spin–orbit coupling", "program": "dft", "known_error": "In our tests HSE06 closed several narrow gaps, of up to 0.3 eV, and an optical one of 0.75 eV. A zero can also be false where the real crystal has a lower symmetry."}, "caution": "The crystal's structure or ground state is in some doubt; see the notes after the results.", "values": {"band_gap_eV": 0.0}, "structure": {"origin_choice": 2, "cell": {"a": 4.249, "c": 6.965}, "sites": [["Ca", "2c", 0.25, 0.25, 0.3235], ["Zn", "2a", 0.75, 0.25, 0], ["Ge", "2c", 0.25, 0.25, 0.7755]], "relaxed_in": "r²SCAN", "starting_structure": "a calculated one from the Alexandria database"}, "ground_state": {"method": "r²SCAN", "program": "dft", "energy_above_hull_meV_per_atom": 55, "band_gap_eV": 0.0, "magnetic_order": "none"}, "notes_on_the_results": {"notes": ["The valence and conduction bands overlap, by at least 0.56 eV.", "The remaining notes are on the crystal's structure and ground state.", "The crystal lies 55 meV per atom above another structure of this formula, one from the Materials Project in space group P6_3/mmc."]}, "run_times": {"this_property": ["HSE06 single point with band energies (6 atoms, 128 k-points, bands at 8 k-points): 13 s on 16 vCPUs (Intel Xeon)."]}}